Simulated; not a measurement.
{"subject": "Diffusion of F in place of O, with one O vacancy, at charge +3, along the (100) twin boundary of HfO2 (monoclinic)", "series": ["Vacancies, alone or with a guest, diffusing along the (100) twin boundary of HfO2 (monoclinic), in which the moving element or its charge changes", "Diffusion of F in place of O, with one O vacancy, at charge +3, along grain boundaries of HfO2 (monoclinic), in which the boundary changes"], "method": "Plane-wave PAW r²SCAN, at a cutoff of 570 eV, with no spin–orbit coupling, zero-point energy, tunnelling or entropy. The periodic cell has 288 sites and one defect, 10.6 Å from its images. Its size is fixed, as are the atoms at its second boundary, 15.1 Å away. The perfect crystal's cell has 240 sites, and meshes that are about as dense. A learned potential proposed the defect's forms and the hops between them, some of several atoms at once, within about 4.5 Å of the boundary. An optimiser of ours then relaxed on r²SCAN's forces the forms that might be lowest, and the forms and saddles of the lowest routes, aiming at 0.03 eV/Å, on 2 k-points and with a Gaussian smearing of 0.01 eV. Those runs had no spin. Hops in which atoms pass from site to site in a ring round the cell were left out. Each relaxed hop was traced from end to end, in steps that move no atom by more than about 0.7 Å, so a short one may have no points but its ends and its top. No frequencies were calculated. Each energy is a single point on 2 k-points, with a search for lower electronic states, extrapolated from a smearing of 0.01 eV. In the hybrids that search is the program's lighter one. The other methods are such single points on r²SCAN's deciding structures, on 2 k-points, scaled to their own volume of HfO2: HSE06 (510 eV, lengths × 1), DD-PBE0 (510 eV, lengths × 1.001) and PBEsol (510 eV, lengths × 0.9974). Lengths, charges and moments are r²SCAN's. DD-PBE0 is a dielectric-dependent hybrid, whose share of exact exchange, 0.22, is one over r²SCAN's electronic permittivity of the host. The cell's charge is fixed, on a uniform background, with no correction for its images. Levels are means over the k-points, counted from the perfect crystal's valence edge. One with little share near the defect is the host's. The cell's charge bends the bands, and so shifts them by tenths of an eV or more. A route is a chain of hops that carries F on without end, at least partly along the named direction, and its migration barrier is its highest point over that defect's lowest form. A guest and its vacancy or extra atom travel together, within about half the cell's width, so routes on which they part are left out. Of the host's atoms only O was sent from site to site, so forms and routes with antisites weren't sought, though any that turned up count. They could raise or lower the barrier. Each migration barrier counts from the lowest state in its own cell, so where the boundary binds the mover it can have a higher one than the crystal and still carry more.", "known_errors": "In random cases with a gap, a second search, twice as hard and on another potential, changed the easiest direction's value by 0.14 eV on average (10% of the mean value), and by over 0.1 eV in 2 of 12, and the other direction's by 0.05 eV on average (3% of the mean value), and by over 0.1 eV in 1 of 10. In tests, mostly of metals' grain boundaries, a new search in a cell of about twice the area changed the easiest direction's value by 0.15 eV on average (8% of the mean value), and by over 0.1 eV in 7 of 12, and the other direction's by 0.13 eV on average (6% of the mean value), and by over 0.1 eV in 3 of 11. One ordered boundary or interface at 0 K isn't a real one, which is more disordered and has many routes.", "lab_check": "This sort missed its lab check, of migration barriers in oxides. The mean error of r²SCAN was 2.69 eV for 6 measured activation energies, none in HfO₂ (75% of their size, with all of ours too low). Differences between movers in one oxide were off by 2.33 eV, or 166% of their measured size. A measured one can include the cost of forming the defect, which a migration barrier doesn't.", "clean_boundary": {"method": "r²SCAN", "crystal": "monoclinic", "disorientation_deg": 180.0, "energy_J_m2": 0.073, "excess_volume_A": 0.02, "work_of_separation_J_m2": 3.77, "roomiest_hole_radius_A": 2.03, "roomiest_hole_radius_in_the_bulk_A": 2.03, "repeat_in_coincidence_cells": 1, "found_by": "A search of 1,603 trials on interatomic potentials, ranked by the learned PET-MAD, varied the grains' slide, the boundary's number of atoms and its repeat, at the crystal's composition. r²SCAN relaxed the lowest candidates, and this is the lowest of those that ended soundly, or the simplest that ties with it."}, "gap_of_the_perfect_crystal_eV": {"r²SCAN": 4.59, "HSE06": 5.68, "DD-PBE0": 6.15, "PBEsol": 4.0}, "in_the_perfect_crystal": [{"defect": "F in place of O, with one O vacancy", "searched": {"PET-MAD": {"starts": 105, "forms": 80, "paths": 368}, "r²SCAN": {"forms": 20, "paths": 5, "further_tops_looked_at": 1}}, "forms": [{"form": "A", "F": {"neighbours_A": {"Hf": [2.16, 2.18, 2.26], "O": [2.48, 2.52, 2.66]}, "next_atom_beyond_those_A": 2.72, "Voronoi_volume_A3": 13.1, "from_the_nearest_O_site_A": 0.09, "Bader_charge_e": -0.8}, "emptiest_O_site_before_it_was_emptied": {"neighbours_A": {"Hf": [2.04, 2.05, 2.14]}, "next_atom_beyond_those_A": 2.53, "Voronoi_volume_A3": 13.2}, "nearest_atom_to_that_site_now_A": 2.16, "F_to_that_A": 4.01, "levels": {"r²SCAN": {"highest_filled": {"eV": 0.0, "share_near_the_defect": 0.03}, "lowest_empty": {"eV": 4.01, "share_near_the_defect": 0.83}}, "HSE06": {"highest_filled": {"eV": 0.01, "share_near_the_defect": 0.03}, "lowest_empty": {"eV": 5.07, "share_near_the_defect": 0.84}}}, "over_the_lowest_form_eV": {"r²SCAN": 0.0}}, {"form": "B", "F": {"neighbours_A": {"Hf": [2.15, 2.18, 2.27], "O": [2.49, 2.54, 2.66]}, "next_atom_beyond_those_A": 2.74, "Voronoi_volume_A3": 13.4, "from_the_nearest_O_site_A": 0.1, "Bader_charge_e": -0.8}, "emptiest_O_site_before_it_was_emptied": {"neighbours_A": {"Hf": [2.04, 2.05, 2.14]}, "next_atom_beyond_those_A": 2.53, "Voronoi_volume_A3": 13.2}, "nearest_atom_to_that_site_now_A": 2.16, "F_to_that_A": 6.71, "levels": {"r²SCAN": {"highest_filled": {"eV": 0.0, "share_near_the_defect": 0.04}, "lowest_empty": {"eV": 3.99, "share_near_the_defect": 0.83}}, "HSE06": {"highest_filled": {"eV": 0.01, "share_near_the_defect": 0.04}, "lowest_empty": {"eV": 5.05, "share_near_the_defect": 0.83}}}, "over_the_lowest_form_eV": {"r²SCAN": 0.04}}, {"form": "C", "F": {"neighbours_A": {"Hf": [2.16, 2.19, 2.27], "O": [2.49, 2.54, 2.68]}, "next_atom_beyond_those_A": 2.73, "Voronoi_volume_A3": 13.3, "from_the_nearest_O_site_A": 0.08, "Bader_charge_e": -0.8}, "emptiest_O_site_before_it_was_emptied": {"neighbours_A": {"Hf": [2.04, 2.05, 2.14]}, "next_atom_beyond_those_A": 2.53, "Voronoi_volume_A3": 13.2}, "nearest_atom_to_that_site_now_A": 2.17, "F_to_that_A": 3.98, "levels": {"r²SCAN": {"highest_filled": {"eV": -0.01, "share_near_the_defect": 0.02}, "lowest_empty": {"eV": 3.96, "share_near_the_defect": 0.84}}}, "over_the_lowest_form_eV": {"r²SCAN": 0.05}}, {"form": "D", "F": {"neighbours_A": {"Hf": [2.16, 2.22, 2.33], "O": [2.53, 2.57, 2.6, 2.68]}, "next_atom_beyond_those_A": 2.83, "Voronoi_volume_A3": 14.5, "from_the_nearest_O_site_A": 0.24, "Bader_charge_e": -0.81}, "emptiest_O_site_before_it_was_emptied": {"neighbours_A": {"Hf": [2.04, 2.05, 2.14]}, "next_atom_beyond_those_A": 2.53, "Voronoi_volume_A3": 13.2}, "nearest_atom_to_that_site_now_A": 2.16, "F_to_that_A": 2.62, "levels": {"r²SCAN": {"highest_filled": {"eV": -0.01, "share_near_the_defect": 0.02}, "lowest_empty": {"eV": 3.92, "share_near_the_defect": 0.84}}}, "over_the_lowest_form_eV": {"r²SCAN": 0.27}}, {"form": "E", "F": {"neighbours_A": {"Hf": [2.13, 2.24, 2.36], "O": [2.47, 2.51, 2.65]}, "next_atom_beyond_those_A": 2.81, "Voronoi_volume_A3": 14.7, "from_the_nearest_O_site_A": 0.26, "Bader_charge_e": -0.81}, "emptiest_O_site_before_it_was_emptied": {"neighbours_A": {"Hf": [2.04, 2.05, 2.14]}, "next_atom_beyond_those_A": 2.53, "Voronoi_volume_A3": 13.2}, "nearest_atom_to_that_site_now_A": 2.2, "F_to_that_A": 2.61, "levels": {"r²SCAN": {"highest_filled": {"eV": -0.01, "share_near_the_defect": 0.02}, "lowest_empty": {"eV": 3.85, "share_near_the_defect": 0.87}}}, "over_the_lowest_form_eV": {"r²SCAN": 0.33}}], "main_hops": [{"hop": 1, "between_forms": ["D", "E"], "atoms_that_move_A": [["F", 2.4]], "F_at_the_top": {"neighbours_A": {"Hf": [2.02]}, "next_atom_beyond_those_A": 2.54, "Voronoi_volume_A3": 15.8, "Bader_charge_e": -0.81}, "levels": {"r²SCAN": {"highest_filled": {"eV": -0.01, "share_near_the_defect": 0.02}, "lowest_empty": {"eV": 4.37, "share_near_the_defect": 0.77}}}, "top_over_its_two_ends_eV": {"r²SCAN": [0.55, 0.5]}, "top_over_the_lowest_form_eV": {"r²SCAN": 0.83}}, {"hop": 2, "between_forms": ["one that isn't listed", "one that isn't listed"], "atoms_that_move_A": [["O", 2.48]], "O_at_the_top": {"neighbours_A": {"Hf": [2.05, 2.23]}, "next_atom_beyond_those_A": 2.55, "Voronoi_volume_A3": 15.0, "Bader_charge_e": -1.38}, "levels": {"r²SCAN": {"highest_filled": {"eV": -0.0, "share_near_the_defect": 0.05}, "lowest_empty": {"eV": 4.24, "share_near_the_defect": 0.81}}}, "top_over_the_lowest_form_eV": {"r²SCAN": 0.93}}, {"hop": 3, "between_forms": ["one that isn't listed", "D"], "atoms_that_move_A": [["O", 2.19]], "O_at_the_top": {"neighbours_A": {"Hf": [1.89, 1.93]}, "next_atom_beyond_those_A": 2.42, "Voronoi_volume_A3": 15.5, "Bader_charge_e": -1.29}, "levels": {"r²SCAN": {"highest_filled": {"eV": -0.02, "share_near_the_defect": 0.04}, "lowest_empty": {"eV": 4.71, "share_near_the_defect": 0.13}}}, "top_over_the_lowest_form_eV": {"r²SCAN": 0.95}}, {"hop": 4, "between_forms": ["A", "one that isn't listed"], "atoms_that_move_A": [["O", 2.25]], "O_at_the_top": {"neighbours_A": {"Hf": [1.9, 1.9]}, "next_atom_beyond_those_A": 2.53, "Voronoi_volume_A3": 15.7, "Bader_charge_e": -1.29}, "levels": {"r²SCAN": {"highest_filled": {"eV": -0.0, "share_near_the_defect": 0.2}, "lowest_empty": {"eV": 4.72, "share_near_the_defect": 0.15}}, "HSE06": {"highest_filled": {"eV": -0.0, "share_near_the_defect": 0.1}, "lowest_empty": {"eV": 5.83, "share_near_the_defect": 0.15}}}, "top_over_the_lowest_form_eV": {"r²SCAN": 0.97}}, {"hop": 5, "between_forms": ["A", "E"], "atoms_that_move_A": [["O", 2.42]], "O_at_the_top": {"neighbours_A": {"Hf": [2.05, 2.19]}, "next_atom_beyond_those_A": 2.65, "Voronoi_volume_A3": 15.2, "Bader_charge_e": -1.38}, "levels": {"r²SCAN": {"highest_filled": {"eV": -0.01, "share_near_the_defect": 0.04}, "lowest_empty": {"eV": 4.12, "share_near_the_defect": 0.84}}, "HSE06": {"highest_filled": {"eV": 0.0, "share_near_the_defect": 0.03}, "lowest_empty": {"eV": 5.15, "share_near_the_defect": 0.85}}}, "top_over_its_two_ends_eV": {"r²SCAN": [1.0, 0.67]}, "top_over_the_lowest_form_eV": {"r²SCAN": 1.0}}], "lowest_route_in_any_direction": {"hops_in_a_repeat": 10, "repeat_A": 5.18, "highest_hop": 5, "migration_barrier_eV": {"r²SCAN": 1.0, "HSE06": 1.03, "DD-PBE0": 1.02, "PBEsol": 0.96}}}], "at_the_boundary": [{"defect": "F in place of O, with one O vacancy", "searched": {"PET-MAD": {"starts": 111, "forms": 89, "paths": 381}, "r²SCAN": {"forms": 27, "paths": 17, "further_tops_looked_at": 12}}, "forms": [{"form": "A", "F": {"height_A": 2.78, "neighbours_A": {"Hf": [2.14, 2.2, 2.31], "O": [2.5, 2.53, 2.65, 2.7]}, "next_atom_beyond_those_A": 2.76, "Voronoi_volume_A3": 13.5, "from_the_nearest_O_site_A": 0.11, "Bader_charge_e": -0.81}, "emptiest_O_site_before_it_was_emptied": {"height_A": 2.19, "neighbours_A": {"Hf": [2.05, 2.06, 2.12]}, "next_atom_beyond_those_A": 2.52, "Voronoi_volume_A3": 13.2}, "nearest_atom_to_that_site_now_A": 2.1, "F_to_that_A": 5.04, "levels": {"r²SCAN": {"highest_filled": {"eV": 0.13, "share_near_the_defect": 0.0}, "lowest_empty": {"eV": 3.8, "share_near_the_defect": 0.83}}, "HSE06": {"highest_filled": {"eV": 0.15, "share_near_the_defect": 0.0}, "lowest_empty": {"eV": 4.83, "share_near_the_defect": 0.83}}}, "over_the_lowest_form_eV": {"r²SCAN": 0.0}}, {"form": "B", "F": {"height_A": 2.25, "neighbours_A": {"Hf": [2.15, 2.2, 2.27], "O": [2.45, 2.55]}, "next_atom_beyond_those_A": 2.72, "Voronoi_volume_A3": 13.4, "from_the_nearest_O_site_A": 0.07, "Bader_charge_e": -0.81}, "emptiest_O_site_before_it_was_emptied": {"height_A": 2.19, "neighbours_A": {"Hf": [2.05, 2.06, 2.12]}, "next_atom_beyond_those_A": 2.52, "Voronoi_volume_A3": 13.2}, "nearest_atom_to_that_site_now_A": 2.12, "F_to_that_A": 5.47, "levels": {"r²SCAN": {"highest_filled": {"eV": 0.15, "share_near_the_defect": 0.0}, "lowest_empty": {"eV": 3.78, "share_near_the_defect": 0.84}}, "HSE06": {"highest_filled": {"eV": 0.18, "share_near_the_defect": 0.0}, "lowest_empty": {"eV": 4.81, "share_near_the_defect": 0.84}}}, "over_the_lowest_form_eV": {"r²SCAN": 0.02}}, {"form": "C", "F": {"height_A": 2.81, "neighbours_A": {"Hf": [2.16, 2.2, 2.27], "O": [2.49, 2.55, 2.67, 2.72]}, "next_atom_beyond_those_A": 2.76, "Voronoi_volume_A3": 13.3, "from_the_nearest_O_site_A": 0.08, "Bader_charge_e": -0.8}, "emptiest_O_site_before_it_was_emptied": {"height_A": 2.19, "neighbours_A": {"Hf": [2.05, 2.06, 2.12]}, "next_atom_beyond_those_A": 2.52, "Voronoi_volume_A3": 13.2}, "nearest_atom_to_that_site_now_A": 2.13, "F_to_that_A": 3.95, "levels": {"r²SCAN": {"highest_filled": {"eV": 0.18, "share_near_the_defect": 0.0}, "lowest_empty": {"eV": 3.68, "share_near_the_defect": 0.84}}}, "over_the_lowest_form_eV": {"r²SCAN": 0.06}}, {"form": "D", "F": {"height_A": 2.27, "neighbours_A": {"Hf": [2.16, 2.23, 2.24]}, "next_atom_beyond_those_A": 2.47, "Voronoi_volume_A3": 13.3, "from_the_nearest_O_site_A": 0.13, "Bader_charge_e": -0.8}, "emptiest_O_site_before_it_was_emptied": {"height_A": 2.88, "neighbours_A": {"Hf": [2.04, 2.05, 2.14]}, "next_atom_beyond_those_A": 2.54, "Voronoi_volume_A3": 13.2}, "nearest_atom_to_that_site_now_A": 2.14, "F_to_that_A": 4.07, "levels": {"r²SCAN": {"highest_filled": {"eV": 0.19, "share_near_the_defect": 0.0}, "lowest_empty": {"eV": 3.69, "share_near_the_defect": 0.83}}}, "over_the_lowest_form_eV": {"r²SCAN": 0.09}}, {"form": "E", "F": {"height_A": 2.24, "neighbours_A": {"Hf": [2.13, 2.21, 2.28], "O": [2.46, 2.52, 2.66]}, "next_atom_beyond_those_A": 2.77, "Voronoi_volume_A3": 13.5, "from_the_nearest_O_site_A": 0.06, "Bader_charge_e": -0.81}, "emptiest_O_site_before_it_was_emptied": {"height_A": 2.19, "neighbours_A": {"Hf": [2.05, 2.06, 2.12]}, "next_atom_beyond_those_A": 2.52, "Voronoi_volume_A3": 13.2}, "nearest_atom_to_that_site_now_A": 2.11, "F_to_that_A": 5.07, "levels": {"r²SCAN": {"highest_filled": {"eV": 0.16, "share_near_the_defect": 0.0}, "lowest_empty": {"eV": 3.6, "share_near_the_defect": 0.87}}}, "over_the_lowest_form_eV": {"r²SCAN": 0.19}}, {"form": "F", "F": {"height_A": 2.21, "neighbours_A": {"Hf": [2.16, 2.19, 2.37], "O": [2.49, 2.61, 2.67]}, "next_atom_beyond_those_A": 2.77, "Voronoi_volume_A3": 14.6, "from_the_nearest_O_site_A": 0.13, "Bader_charge_e": -0.81}, "emptiest_O_site_before_it_was_emptied": {"height_A": 2.19, "neighbours_A": {"Hf": [2.05, 2.06, 2.12]}, "next_atom_beyond_those_A": 2.52, "Voronoi_volume_A3": 13.2}, "nearest_atom_to_that_site_now_A": 2.1, "F_to_that_A": 2.66, "levels": {"r²SCAN": {"highest_filled": {"eV": 0.16, "share_near_the_defect": 0.0}, "lowest_empty": {"eV": 3.7, "share_near_the_defect": 0.83}}}, "over_the_lowest_form_eV": {"r²SCAN": 0.21}}, {"form": "G", "F": {"height_A": 2.82, "neighbours_A": {"Hf": [2.13, 2.24, 2.35], "O": [2.48, 2.5, 2.64]}, "next_atom_beyond_those_A": 2.84, "Voronoi_volume_A3": 14.7, "from_the_nearest_O_site_A": 0.21, "Bader_charge_e": -0.81}, "emptiest_O_site_before_it_was_emptied": {"height_A": 2.19, "neighbours_A": {"Hf": [2.05, 2.06, 2.12]}, "next_atom_beyond_those_A": 2.52, "Voronoi_volume_A3": 13.2}, "nearest_atom_to_that_site_now_A": 2.17, "F_to_that_A": 2.66, "levels": {"r²SCAN": {"highest_filled": {"eV": 0.17, "share_near_the_defect": 0.0}, "lowest_empty": {"eV": 3.57, "share_near_the_defect": 0.87}}}, "over_the_lowest_form_eV": {"r²SCAN": 0.35}}, {"form": "H", "F": {"height_A": 2.26, "neighbours_A": {"Hf": [2.19, 2.22, 2.31], "O": [2.52, 2.57, 2.6, 2.67]}, "next_atom_beyond_those_A": 2.82, "Voronoi_volume_A3": 14.5, "from_the_nearest_O_site_A": 0.25, "Bader_charge_e": -0.81}, "emptiest_O_site_before_it_was_emptied": {"height_A": 2.88, "neighbours_A": {"Hf": [2.04, 2.05, 2.14]}, "next_atom_beyond_those_A": 2.54, "Voronoi_volume_A3": 13.2}, "nearest_atom_to_that_site_now_A": 2.15, "F_to_that_A": 2.63, "levels": {"r²SCAN": {"highest_filled": {"eV": 0.2, "share_near_the_defect": 0.0}, "lowest_empty": {"eV": 3.61, "share_near_the_defect": 0.85}}}, "over_the_lowest_form_eV": {"r²SCAN": 0.36}}, {"form": "I", "F": {"height_A": 2.29, "neighbours_A": {"Hf": [2.21, 2.23, 2.25]}, "next_atom_beyond_those_A": 2.48, "Voronoi_volume_A3": 14.8, "from_the_nearest_O_site_A": 0.35, "Bader_charge_e": -0.82}, "emptiest_O_site_before_it_was_emptied": {"height_A": 2.19, "neighbours_A": {"Hf": [2.05, 2.06, 2.12]}, "next_atom_beyond_those_A": 2.52, "Voronoi_volume_A3": 13.2}, "nearest_atom_to_that_site_now_A": 2.12, "F_to_that_A": 2.48, "levels": {"r²SCAN": {"highest_filled": {"eV": 0.16, "share_near_the_defect": 0.0}, "lowest_empty": {"eV": 3.6, "share_near_the_defect": 0.85}}}, "over_the_lowest_form_eV": {"r²SCAN": 0.37}}, {"form": "J", "F": {"height_A": 2.24, "neighbours_A": {"Hf": [2.11, 2.26, 2.34], "O": [2.47, 2.48, 2.63]}, "next_atom_beyond_those_A": 2.84, "Voronoi_volume_A3": 14.7, "from_the_nearest_O_site_A": 0.19, "Bader_charge_e": -0.81}, "emptiest_O_site_before_it_was_emptied": {"height_A": 2.88, "neighbours_A": {"Hf": [2.04, 2.05, 2.14]}, "next_atom_beyond_those_A": 2.54, "Voronoi_volume_A3": 13.2}, "nearest_atom_to_that_site_now_A": 2.18, "F_to_that_A": 2.66, "levels": {"r²SCAN": {"highest_filled": {"eV": 0.19, "share_near_the_defect": 0.0}, "lowest_empty": {"eV": 3.54, "share_near_the_defect": 0.86}}}, "over_the_lowest_form_eV": {"r²SCAN": 0.42}}], "main_hops": [{"hop": 1, "between_forms": ["F", "I"], "atoms_that_move_A": [["F", 2.36]], "F_at_the_top": {"height_A": 2.23, "neighbours_A": {"Hf": [2.15, 2.56, 2.58], "O": [2.53, 2.59, 2.62, 2.74, 2.81, 2.92]}, "next_atom_beyond_those_A": 2.96, "Voronoi_volume_A3": 15.6, "Bader_charge_e": -0.83}, "levels": {"r²SCAN": {"highest_filled": {"eV": 0.16, "share_near_the_defect": 0.0}, "lowest_empty": {"eV": 3.92, "share_near_the_defect": 0.8}}}, "top_over_its_two_ends_eV": {"r²SCAN": [0.5, 0.34]}, "top_over_the_lowest_form_eV": {"r²SCAN": 0.71}}, {"hop": 2, "between_forms": ["G", "H"], "atoms_that_move_A": [["F", 2.46]], "F_at_the_top": {"height_A": 2.66, "neighbours_A": {"Hf": [2.02]}, "next_atom_beyond_those_A": 2.54, "Voronoi_volume_A3": 15.9, "Bader_charge_e": -0.81}, "levels": {"r²SCAN": {"highest_filled": {"eV": 0.18, "share_near_the_defect": 0.0}, "lowest_empty": {"eV": 4.05, "share_near_the_defect": 0.76}}}, "top_over_its_two_ends_eV": {"r²SCAN": [0.56, 0.56]}, "top_over_the_lowest_form_eV": {"r²SCAN": 0.92}}, {"hop": 3, "between_forms": ["one that isn't listed", "one that isn't listed"], "atoms_that_move_A": [["O", 2.55]], "O_at_the_top": {"height_A": 2.72, "neighbours_A": {"Hf": [2.06, 2.23]}, "next_atom_beyond_those_A": 2.56, "Voronoi_volume_A3": 15.2, "Bader_charge_e": -1.39}, "levels": {"r²SCAN": {"highest_filled": {"eV": 0.22, "share_near_the_defect": 0.0}, "lowest_empty": {"eV": 3.9, "share_near_the_defect": 0.81}}, "HSE06": {"highest_filled": {"eV": 0.24, "share_near_the_defect": 0.0}, "lowest_empty": {"eV": 4.9, "share_near_the_defect": 0.82}}}, "top_over_the_lowest_form_eV": {"r²SCAN": 1.15}}, {"hop": 4, "between_forms": ["J", "D"], "atoms_that_move_A": [["O", 2.48]], "O_at_the_top": {"height_A": 2.74, "neighbours_A": {"Hf": [2.05, 2.21]}, "next_atom_beyond_those_A": 2.64, "Voronoi_volume_A3": 15.3, "Bader_charge_e": -1.38}, "levels": {"r²SCAN": {"highest_filled": {"eV": 0.2, "share_near_the_defect": 0.0}, "lowest_empty": {"eV": 3.8, "share_near_the_defect": 0.84}}, "HSE06": {"highest_filled": {"eV": 0.22, "share_near_the_defect": 0.0}, "lowest_empty": {"eV": 4.79, "share_near_the_defect": 0.84}}}, "top_over_its_two_ends_eV": {"r²SCAN": [0.78, 1.11]}, "top_over_the_lowest_form_eV": {"r²SCAN": 1.2}}, {"hop": 5, "between_forms": ["E", "J"], "atoms_that_move_A": [["O", 2.29]], "O_at_the_top": {"height_A": 2.51, "neighbours_A": {"Hf": [1.9, 1.9]}, "next_atom_beyond_those_A": 2.52, "Voronoi_volume_A3": 15.6, "Bader_charge_e": -1.29}, "levels": {"r²SCAN": {"highest_filled": {"eV": 0.16, "share_near_the_defect": 0.0}, "lowest_empty": {"eV": 4.43, "share_near_the_defect": 0.55}}, "HSE06": {"highest_filled": {"eV": 0.18, "share_near_the_defect": 0.0}, "lowest_empty": {"eV": 5.5, "share_near_the_defect": 0.58}}}, "top_over_its_two_ends_eV": {"r²SCAN": [1.03, 0.79]}, "top_over_the_lowest_form_eV": {"r²SCAN": 1.22}}], "lowest_route_along_[010]": {"hops_in_a_repeat": 10, "repeat_A": {"[010]": 5.18, "[001]": 0.0}, "highest_hop": 4, "migration_barrier_eV": {"r²SCAN": 1.2, "HSE06": 1.25, "DD-PBE0": 1.24, "PBEsol": 1.15}}, "lowest_route_along_[001]": {"hops_in_a_repeat": 22, "repeat_A": {"[010]": 0.0, "[001]": 5.29}, "highest_hop": 5, "migration_barrier_eV": {"r²SCAN": 1.22, "HSE06": 1.25, "DD-PBE0": 1.24, "PBEsol": 1.18}}}], "result": {"in the perfect crystal": {"migration_barrier_eV": {"r²SCAN": 1.0, "HSE06": 1.03, "DD-PBE0": 1.02, "PBEsol": 0.96}}, "along [010]": {"migration_barrier_eV": {"r²SCAN": 1.2, "HSE06": 1.25, "DD-PBE0": 1.24, "PBEsol": 1.15}}, "along [001]": {"migration_barrier_eV": {"r²SCAN": 1.22, "HSE06": 1.25, "DD-PBE0": 1.24, "PBEsol": 1.18}}, "easiest_direction_less_the_perfect_crystal_eV": {"r²SCAN": 0.21, "HSE06": 0.22, "DD-PBE0": 0.21, "PBEsol": 0.2}, "agreement": "The methods agree on the sign. In r²SCAN, HSE06, DD-PBE0 and PBEsol the migration barrier is higher along the boundary. They span 0.02 eV, or 9% of the largest. A charged cell gives no segregation energy, so this doesn't say whether the boundary carries more or less than the crystal. A barrier can be higher only because the defect is bound.", "log10_rates": {"about": "The common logarithm of (kT/h) exp(−E/kT), per second, with that migration barrier as E. The prefactor is assumed, and entropies and correlation are left out, so it may be off by a few powers of ten. It's for a defect that is already there.", "at_400_C": {"easiest direction": {"r²SCAN": 4.2, "HSE06": 3.8, "DD-PBE0": 3.9, "PBEsol": 4.5, "spread": 0.7}, "perfect crystal": {"r²SCAN": 5.7, "HSE06": 5.4, "DD-PBE0": 5.5, "PBEsol": 6.0, "spread": 0.6}}, "at_1000_C": {"easiest direction": {"r²SCAN": 8.7, "HSE06": 8.5, "DD-PBE0": 8.5, "PBEsol": 8.9, "spread": 0.4}, "perfect crystal": {"r²SCAN": 9.5, "HSE06": 9.3, "DD-PBE0": 9.4, "PBEsol": 9.6, "spread": 0.3}}}}, "structures": {"of": "F in place of O, with one O vacancy, at the boundary, relaxed in r²SCAN", "cell_A": [[10.3634, 5.2949, 0.0], [0.0, 10.5898, 0.0], [0.0, 0.0, 30.2967]], "boundary_at_z_A": 15.15, "symbols": "Hf Hf Hf Hf Hf Hf Hf Hf Hf Hf Hf Hf Hf Hf Hf Hf O O O O O O O O O O O O O O O O Hf Hf Hf Hf Hf Hf Hf Hf Hf Hf Hf Hf Hf Hf Hf Hf Hf Hf Hf Hf Hf Hf Hf Hf Hf Hf Hf Hf Hf Hf Hf Hf Hf Hf Hf Hf Hf Hf Hf Hf Hf Hf Hf Hf Hf Hf Hf Hf Hf Hf Hf Hf Hf Hf Hf Hf Hf Hf Hf Hf Hf Hf Hf Hf Hf Hf Hf Hf Hf Hf Hf Hf Hf Hf Hf Hf Hf Hf Hf Hf O O O O O O O O O O O O O O O O O O O O O O O O O O O O O O O O O O O O O O O O O O O O O O O O O O O O O O O O O O O O O O O O O O O O O O O O O O O O O O O O O O O O O O O O O O O O O O O O O O O O O O O O O O O O O O O O O O O O O O O O O O O O O O O O O O O O O O O O O O O O O O O O O O O O O O O O O O O O O O O O O O O O O O O O O O O O O O F", "lowest_form_A": [[4.97, 0.0, 1.13], [2.8, 2.65, 1.13], [2.38, 0.0, 29.16], [0.21, 2.65, 29.16], [4.97, 5.3, 1.13], [2.8, 7.95, 1.13], [2.38, 5.3, 29.16], [0.21, 7.95, 29.16], [10.15, 5.3, 1.13], [7.99, 7.95, 1.13], [7.56, 5.3, 29.16], [5.4, 7.95, 29.16], [10.15, 10.6, 1.13], [7.99, 13.24, 1.13], [7.56, 10.6, 29.16], [5.4, 13.24, 29.16], [1.28, 3.95, 0.27], [1.31, 1.3, 0.27], [3.9, 1.3, 30.03], [3.87, 3.95, 30.03], [1.28, 9.24, 0.27], [1.31, 6.6, 0.27], [3.9, 6.6, 30.03], [3.87, 9.24, 30.03], [6.46, 9.24, 0.27], [6.49, 6.6, 0.27], [9.08, 6.6, 30.03], [9.05, 9.24, 30.03], [6.46, 14.54, 0.27], [6.49, 11.89, 0.27], [9.08, 11.89, 30.03], [9.05, 14.54, 30.03], [2.38, 4.36, 3.92], [0.22, 1.71, 3.91], [2.82, 1.78, 6.17], [4.98, 4.42, 6.16], [2.39, 3.53, 8.96], [0.22, 0.88, 8.93], [2.76, 0.88, 11.18], [5.07, 3.65, 11.16], [0.2, 5.31, 13.98], [2.32, 2.64, 14.16], [2.7, 5.47, 16.24], [5.15, 2.56, 16.19], [0.22, 0.93, 19.1], [2.28, 3.59, 19.3], [4.96, 3.54, 21.36], [2.8, 0.86, 21.38], [0.2, 1.78, 24.15], [2.36, 4.43, 24.13], [4.96, 4.37, 26.38], [2.8, 1.72, 26.38], [2.38, 9.66, 3.91], [0.22, 7.01, 3.91], [2.82, 7.07, 6.15], [4.98, 9.72, 6.16], [2.38, 8.8, 8.93], [0.23, 6.16, 8.94], [2.81, 6.24, 11.21], [4.99, 8.88, 11.18], [0.21, 10.6, 13.99], [2.4, 7.99, 13.96], [2.81, 10.58, 16.29], [5.0, 7.95, 16.27], [0.2, 6.24, 19.08], [2.38, 8.89, 19.09], [4.97, 8.83, 21.35], [2.82, 6.2, 21.37], [0.2, 7.08, 24.13], [2.36, 9.72, 24.14], [4.96, 9.66, 26.39], [2.8, 7.01, 26.38], [7.56, 9.66, 3.91], [5.4, 7.01, 3.91], [8.0, 7.08, 6.15], [10.16, 9.72, 6.16], [7.57, 8.82, 8.94], [5.41, 6.18, 8.93], [8.01, 6.25, 11.21], [10.17, 8.88, 11.22], [5.41, 10.57, 13.95], [7.58, 7.95, 14.01], [8.01, 10.58, 16.29], [10.14, 7.96, 16.33], [5.39, 6.24, 19.08], [7.53, 8.9, 19.1], [10.07, 8.82, 21.4], [7.97, 6.17, 21.35], [5.4, 7.08, 24.14], [7.54, 9.73, 24.15], [10.14, 9.66, 26.38], [7.98, 7.02, 26.38], [7.56, 14.95, 3.91], [5.4, 12.3, 3.91], [8.0, 12.36, 6.16], [10.16, 15.02, 6.15], [7.59, 14.1, 8.92], [5.41, 11.47, 8.95], [8.0, 11.52, 11.19], [10.16, 14.18, 11.18], [5.42, 15.9, 14.02], [7.62, 13.25, 13.96], [8.0, 15.9, 16.29], [10.15, 13.27, 16.28], [5.36, 11.56, 19.08], [7.56, 14.21, 19.08], [10.14, 14.11, 21.35], [7.97, 11.48, 21.34], [5.39, 12.38, 24.14], [7.55, 15.02, 24.13], [10.14, 14.96, 26.39], [7.99, 12.31, 26.38], [4.31, 1.72, 2.19], [3.47, 4.37, 2.19], [1.73, 2.61, 2.89], [0.87, 5.25, 2.88], [3.85, 0.36, 4.81], [3.94, 3.0, 4.81], [1.34, 0.49, 5.32], [1.27, 3.14, 5.33], [4.32, 0.89, 7.24], [3.48, 3.52, 7.25], [0.87, 4.4, 7.94], [1.76, 1.76, 7.96], [3.87, 4.82, 9.86], [3.95, 2.17, 9.97], [1.35, 4.94, 10.37], [1.3, 2.3, 10.4], [4.31, 0.07, 12.25], [0.94, 3.59, 12.98], [1.75, 0.99, 12.98], [3.94, 1.35, 14.83], [3.83, 3.95, 15.3], [1.28, 4.04, 15.45], [1.32, 1.38, 15.44], [4.14, 1.16, 17.37], [1.66, -0.02, 17.99], [1.01, 2.65, 18.01], [3.89, 4.94, 19.91], [3.81, 2.33, 19.94], [1.2, 4.81, 20.5], [1.29, 2.17, 20.51], [4.33, 1.77, 22.35], [3.42, 4.41, 22.34], [0.84, 3.54, 23.08], [1.71, 0.89, 23.08], [3.91, 0.5, 24.97], [3.84, 3.15, 24.97], [1.25, 0.36, 25.51], [1.33, 3.01, 25.5], [3.45, 5.26, 27.41], [4.32, 2.61, 27.41], [0.87, 4.37, 28.11], [1.72, 1.72, 28.11], [4.31, 7.02, 2.19], [3.47, 9.66, 2.19], [1.73, 7.9, 2.88], [0.87, 10.55, 2.89], [3.85, 5.64, 4.8], [3.94, 8.3, 4.79], [1.34, 5.78, 5.32], [1.27, 8.43, 5.32], [4.33, 6.18, 7.22], [3.47, 8.82, 7.22], [0.86, 9.7, 7.93], [1.75, 7.05, 7.92], [3.84, 10.1, 9.83], [3.95, 7.45, 9.84], [1.33, 10.24, 10.35], [1.28, 7.59, 10.36], [3.49, 7.99, 12.26], [4.25, 5.26, 12.34], [0.9, 8.91, 12.93], [1.71, 6.26, 12.96], [3.91, 6.65, 14.86], [3.89, 9.3, 14.88], [1.29, 9.32, 15.4], [1.31, 6.7, 15.39], [4.28, 6.19, 17.33], [3.54, 8.94, 17.35], [1.8, 5.2, 18.02], [0.95, 7.91, 17.98], [3.91, 10.27, 19.93], [3.86, 7.61, 19.93], [1.25, 10.1, 20.45], [1.34, 7.45, 20.44], [4.33, 7.07, 22.36], [3.43, 9.71, 22.36], [0.86, 8.83, 23.07], [1.72, 6.19, 23.07], [3.92, 5.79, 24.97], [3.84, 8.44, 24.98], [1.24, 5.65, 25.5], [1.33, 8.3, 25.5], [3.45, 10.55, 27.41], [4.32, 7.9, 27.41], [0.87, 9.67, 28.11], [1.71, 7.02, 28.11], [9.49, 7.02, 2.19], [8.65, 9.67, 2.19], [6.92, 7.9, 2.89], [6.04, 10.55, 2.88], [9.03, 5.65, 4.8], [9.12, 8.3, 4.79], [6.52, 5.79, 5.32], [6.45, 8.43, 5.32], [9.51, 6.18, 7.22], [8.65, 8.83, 7.22], [6.04, 9.71, 7.94], [6.94, 7.06, 7.93], [9.04, 10.1, 9.85], [9.14, 7.46, 9.85], [6.52, 10.25, 10.36], [6.46, 7.6, 10.36], [8.67, 7.97, 12.29], [9.5, 5.34, 12.27], [6.07, 8.86, 12.94], [6.88, 6.21, 12.97], [9.1, 6.66, 14.9], [9.07, 9.29, 14.89], [6.48, 9.29, 15.4], [6.5, 6.65, 15.42], [9.48, 6.26, 17.36], [8.68, 8.91, 17.38], [6.91, 5.35, 18.01], [6.07, 7.97, 18.0], [9.08, 10.26, 19.93], [9.02, 7.61, 19.93], [6.42, 10.13, 20.44], [6.51, 7.47, 20.45], [9.47, 7.07, 22.38], [8.58, 9.72, 22.37], [6.04, 8.84, 23.08], [6.89, 6.18, 23.07], [9.1, 5.79, 24.98], [9.02, 8.44, 24.98], [6.43, 5.66, 25.5], [6.51, 8.3, 25.5], [8.63, 10.55, 27.41], [9.5, 7.9, 27.41], [6.05, 9.67, 28.11], [6.9, 7.02, 28.11], [9.49, 12.31, 2.19], [8.65, 14.96, 2.19], [6.91, 13.2, 2.88], [6.05, 15.84, 2.88], [9.03, 10.94, 4.8], [9.12, 13.59, 4.79], [6.52, 11.08, 5.32], [6.45, 13.73, 5.32], [9.51, 11.47, 7.23], [8.65, 14.12, 7.21], [6.05, 15.0, 7.95], [6.93, 12.35, 7.93], [9.03, 15.41, 9.84], [9.13, 12.75, 9.83], [6.51, 15.54, 10.39], [6.48, 12.9, 10.35], [8.66, 13.29, 12.25], [9.5, 10.62, 12.28], [5.99, 14.12, 12.99], [6.93, 11.52, 12.96], [9.09, 11.96, 14.88], [9.08, 14.6, 14.87], [6.52, 14.6, 15.38], [6.52, 11.94, 15.4], [9.51, 11.52, 17.33], [8.65, 14.17, 17.34], [6.83, 10.66, 17.98], [5.95, 13.38, 18.01], [9.09, 15.54, 19.93], [9.04, 12.89, 19.91], [6.41, 15.41, 20.45], [6.5, 12.76, 20.42], [9.5, 12.35, 22.35], [8.61, 15.0, 22.35], [6.04, 14.14, 23.07], [6.89, 11.49, 23.07], [9.09, 11.09, 24.97], [9.03, 13.74, 24.97], [6.42, 10.96, 25.5], [6.52, 13.6, 25.5], [8.63, 15.85, 27.41], [9.5, 13.2, 27.41], [6.05, 14.96, 28.11], [6.9, 12.32, 28.11], [3.49, 2.72, 12.37]], "top_of_the_easiest_route_A": [[4.97, 0.0, 1.13], [2.8, 2.65, 1.13], [2.38, 0.0, 29.16], [0.21, 2.65, 29.16], [4.97, 5.3, 1.13], [2.8, 7.95, 1.13], [2.38, 5.3, 29.16], [0.21, 7.95, 29.16], [10.15, 5.3, 1.13], [7.99, 7.95, 1.13], [7.56, 5.3, 29.16], [5.4, 7.95, 29.16], [10.15, 10.6, 1.13], [7.99, 13.24, 1.13], [7.56, 10.6, 29.16], [5.4, 13.24, 29.16], [1.28, 3.95, 0.27], [1.31, 1.3, 0.27], [3.9, 1.3, 30.03], [3.87, 3.95, 30.03], [1.28, 9.24, 0.27], [1.31, 6.6, 0.27], [3.9, 6.6, 30.03], [3.87, 9.24, 30.03], [6.46, 9.24, 0.27], [6.49, 6.6, 0.27], [9.08, 6.6, 30.03], [9.05, 9.24, 30.03], [6.46, 14.54, 0.27], [6.49, 11.89, 0.27], [9.08, 11.89, 30.03], [9.05, 14.54, 30.03], [2.38, 4.36, 3.91], [0.22, 1.71, 3.92], [2.81, 1.76, 6.16], [4.98, 4.42, 6.16], [2.41, 3.49, 8.93], [0.24, 0.85, 8.98], [2.83, 0.93, 11.25], [4.97, 3.59, 11.23], [0.13, 5.38, 14.08], [2.51, 2.63, 14.09], [2.78, 5.33, 16.3], [4.99, 2.68, 16.35], [0.21, 0.97, 19.13], [2.38, 3.62, 19.11], [4.96, 3.54, 21.36], [2.8, 0.9, 21.37], [0.21, 1.79, 24.14], [2.37, 4.44, 24.14], [4.96, 4.37, 26.38], [2.8, 1.72, 26.38], [2.37, 9.65, 3.91], [0.22, 7.0, 3.92], [2.81, 7.06, 6.14], [4.97, 9.72, 6.15], [2.43, 8.8, 8.94], [0.23, 6.14, 8.9], [2.81, 6.23, 11.25], [4.98, 8.89, 11.26], [0.16, 10.81, 14.0], [2.33, 8.02, 14.02], [2.78, 10.61, 16.33], [4.9, 7.97, 16.34], [0.2, 6.26, 19.1], [2.36, 8.91, 19.13], [4.95, 8.84, 21.36], [2.8, 6.19, 21.36], [0.21, 7.09, 24.14], [2.37, 9.74, 24.14], [4.96, 9.67, 26.38], [2.81, 7.02, 26.38], [7.56, 9.65, 3.91], [5.4, 7.01, 3.91], [7.99, 7.06, 6.18], [10.15, 9.7, 6.15], [7.54, 8.83, 8.93], [5.38, 6.15, 8.93], [7.89, 6.25, 11.18], [10.2, 8.86, 11.08], [5.43, 10.61, 14.04], [7.5, 7.94, 14.21], [7.97, 10.64, 16.35], [10.14, 7.98, 16.36], [5.38, 6.26, 19.11], [7.54, 8.9, 19.12], [10.14, 8.84, 21.36], [7.98, 6.19, 21.36], [5.39, 7.09, 24.14], [7.55, 9.74, 24.14], [10.14, 9.67, 26.38], [7.99, 7.02, 26.38], [7.56, 14.95, 3.92], [5.4, 12.3, 3.91], [7.99, 12.36, 6.17], [10.15, 15.0, 6.18], [7.55, 14.08, 8.97], [5.4, 11.46, 8.96], [7.98, 11.51, 11.24], [10.26, 14.04, 11.15], [5.38, 15.92, 14.04], [7.57, 13.29, 14.02], [7.98, 15.9, 16.34], [10.17, 13.32, 16.31], [5.38, 11.55, 19.12], [7.56, 14.2, 19.12], [10.14, 14.13, 21.37], [7.98, 11.48, 21.36], [5.4, 12.38, 24.14], [7.55, 15.03, 24.14], [10.14, 14.96, 26.38], [7.99, 12.31, 26.38], [4.31, 1.72, 2.2], [3.47, 4.37, 2.2], [1.73, 2.6, 2.89], [0.86, 5.25, 2.89], [3.84, 0.35, 4.8], [3.94, 3.0, 4.8], [1.32, 0.48, 5.34], [1.27, 3.13, 5.33], [4.31, 0.88, 7.24], [3.47, 3.51, 7.23], [0.87, 4.38, 7.94], [1.74, 1.73, 7.94], [3.83, 4.8, 9.86], [3.94, 2.15, 9.86], [1.3, 4.89, 10.4], [1.28, 2.27, 10.35], [3.47, 2.71, 12.3], [4.34, 0.03, 12.3], [1.77, 0.98, 12.99], [3.91, 1.38, 14.9], [3.9, 4.04, 14.88], [1.27, 4.05, 15.3], [1.28, 1.4, 15.4], [4.32, 0.94, 17.33], [3.43, 3.59, 17.31], [1.71, 0.08, 18.04], [0.87, 2.73, 18.04], [3.91, 4.97, 19.93], [3.85, 2.33, 19.94], [1.24, 4.84, 20.45], [1.34, 2.19, 20.47], [4.33, 1.78, 22.37], [3.43, 4.43, 22.36], [0.86, 3.56, 23.08], [1.72, 0.91, 23.09], [3.92, 0.5, 24.98], [3.84, 3.15, 24.98], [1.25, 0.37, 25.51], [1.33, 3.01, 25.51], [3.45, 5.26, 27.42], [4.32, 2.61, 27.42], [0.87, 4.38, 28.12], [1.72, 1.73, 28.12], [4.3, 7.01, 2.2], [3.47, 9.66, 2.2], [1.73, 7.9, 2.9], [0.86, 10.55, 2.9], [3.85, 5.64, 4.8], [3.94, 8.3, 4.8], [1.33, 5.78, 5.33], [1.26, 8.43, 5.34], [4.31, 6.16, 7.23], [3.47, 8.82, 7.22], [0.85, 9.69, 7.98], [1.76, 7.04, 7.93], [3.87, 10.09, 9.86], [3.96, 7.45, 9.87], [1.35, 10.22, 10.4], [1.29, 7.54, 10.32], [3.44, 8.0, 12.29], [4.29, 5.35, 12.3], [0.77, 9.09, 12.92], [1.55, 6.3, 12.91], [3.84, 6.69, 14.86], [3.86, 9.33, 14.87], [1.26, 9.36, 15.38], [1.29, 6.71, 15.4], [4.29, 6.24, 17.33], [3.42, 8.9, 17.34], [1.69, 5.36, 18.0], [0.86, 8.03, 18.02], [3.9, 10.27, 19.94], [3.84, 7.62, 19.94], [1.24, 10.13, 20.48], [1.33, 7.48, 20.46], [4.32, 7.07, 22.37], [3.43, 9.72, 22.37], [0.86, 8.85, 23.09], [1.72, 6.2, 23.08], [3.92, 5.8, 24.98], [3.84, 8.45, 24.99], [1.25, 5.66, 25.51], [1.33, 8.31, 25.51], [3.45, 10.56, 27.42], [4.32, 7.91, 27.42], [0.87, 9.67, 28.12], [1.72, 7.02, 28.12], [9.48, 7.01, 2.2], [8.65, 9.66, 2.2], [6.91, 7.9, 2.89], [6.04, 10.55, 2.89], [9.03, 5.64, 4.84], [9.12, 8.28, 4.81], [6.51, 5.78, 5.34], [6.45, 8.43, 5.34], [9.46, 6.14, 7.3], [8.65, 8.81, 7.24], [6.03, 9.71, 7.93], [6.91, 7.06, 7.96], [9.05, 10.08, 9.83], [9.06, 7.5, 9.92], [6.53, 10.24, 10.36], [6.48, 7.6, 10.42], [9.48, 6.64, 12.41], [6.22, 8.94, 12.93], [6.9, 6.34, 12.96], [9.02, 6.71, 15.0], [9.03, 9.31, 14.88], [6.44, 9.3, 15.45], [6.44, 6.68, 15.44], [9.5, 6.25, 17.37], [8.62, 8.9, 17.34], [6.88, 5.36, 18.04], [6.03, 8.02, 18.03], [9.09, 10.27, 19.93], [9.02, 7.62, 19.94], [6.42, 10.13, 20.47], [6.51, 7.48, 20.46], [9.51, 7.07, 22.37], [8.62, 9.72, 22.37], [6.04, 8.85, 23.08], [6.91, 6.2, 23.09], [9.1, 5.8, 24.98], [9.03, 8.45, 24.98], [6.43, 5.66, 25.51], [6.52, 8.31, 25.51], [8.63, 10.56, 27.42], [9.5, 7.91, 27.42], [6.05, 9.67, 28.12], [6.9, 7.02, 28.12], [9.48, 12.31, 2.2], [8.66, 14.96, 2.2], [6.92, 13.2, 2.9], [6.05, 15.84, 2.89], [9.02, 10.94, 4.8], [9.12, 13.59, 4.82], [6.51, 11.08, 5.33], [6.46, 13.73, 5.33], [9.5, 11.46, 7.22], [8.67, 14.1, 7.28], [6.04, 14.98, 7.94], [6.92, 12.36, 7.95], [9.05, 15.38, 10.09], [9.13, 12.7, 9.84], [6.5, 15.52, 10.35], [6.46, 12.88, 10.38], [8.72, 13.27, 12.28], [9.35, 10.32, 12.33], [6.12, 14.26, 12.94], [6.88, 11.6, 12.96], [9.09, 11.99, 14.86], [9.04, 14.7, 14.82], [6.46, 14.62, 15.42], [6.5, 11.97, 15.41], [9.5, 11.56, 17.31], [8.63, 14.19, 17.32], [6.89, 10.67, 18.04], [6.05, 13.31, 18.04], [9.09, 15.56, 19.94], [9.03, 12.91, 19.93], [6.42, 15.42, 20.47], [6.52, 12.78, 20.47], [9.51, 12.37, 22.37], [8.61, 15.02, 22.37], [6.04, 14.14, 23.09], [6.9, 11.49, 23.08], [9.1, 11.09, 24.98], [9.03, 13.74, 24.99], [6.43, 10.96, 25.51], [6.52, 13.6, 25.51], [8.63, 15.85, 27.42], [9.5, 13.2, 27.42], [6.05, 14.97, 28.12], [6.9, 12.32, 28.12], [0.93, 3.57, 12.9]]}, "run_times": ["search for forms and paths on the learned potential PET-MAD (287 atoms): 7,125 s on 16 vCPUs (Intel Xeon).", "r²SCAN relaxations of forms, paths and saddles in the DFT code, 44 runs (287 atoms): 20 to 125 s each on one H100.", "search for forms and paths on the learned potential PET-MAD, 11 runs (239 to 287 atoms): 5 to 7,317 s each on 8 vCPUs (AMD EPYC, Intel Xeon).", "r²SCAN single point, with a search for lower electronic states, in the DFT code, 15 runs (287 atoms): 39 to 43 s each on one H100.", "HSE06 stresses of the perfect crystal, for its lattice, in the DFT code (12 atoms): 42 s on 16 vCPUs (AMD EPYC).", "HSE06 single point, with a search for lower electronic states, in the DFT code, 10 runs (239 to 288 atoms): 80 to 131 s each on one H100.", "r²SCAN electronic permittivity of the perfect crystal (12 atoms): 29 s on 16 vCPUs (AMD EPYC).", "DD-PBE0 stresses of the perfect crystal, for its lattice, in the DFT code (12 atoms): 34 s on 16 vCPUs (AMD EPYC).", "DD-PBE0 single point, with a search for lower electronic states, in the DFT code, 10 runs (239 to 288 atoms): 92 to 148 s each on one H100.", "PBEsol stresses of the perfect crystal, for its lattice, in the DFT code (12 atoms): 10 s on 16 vCPUs (AMD EPYC).", "PBEsol single point, with a search for lower electronic states, in the DFT code, 9 runs (239 to 287 atoms): 16 to 30 s each on one H100.", "r²SCAN single point, with a search for lower electronic states, in the DFT code, 12 runs (239 to 288 atoms): 547 to 1,028 s each on 32 vCPUs (AMD EPYC 9755, Intel Xeon 6975P-C).", "PBEsol single point, with a search for lower electronic states, in the DFT code, 2 runs (240 to 288 atoms): 21 to 22 s each on one H200.", "r²SCAN band edges of the perfect crystal (12 atoms): 4 s on 16 vCPUs (AMD EPYC).", "HSE06 band edges of the perfect crystal (12 atoms): 14 s on 16 vCPUs (AMD EPYC).", "DD-PBE0 band edges of the perfect crystal (12 atoms): 16 s on 16 vCPUs (AMD EPYC).", "PBEsol band edges of the perfect crystal (12 atoms): 4 s on 16 vCPUs (AMD EPYC).", "r²SCAN relaxations of forms, paths and saddles in the DFT code, 30 runs (239 atoms): 131 to 2,693 s each on 16 vCPUs (AMD EPYC 9755, Intel Xeon 6975P-C, Intel Xeon Platinum 8375C, Intel Xeon Platinum 8488C).", "HSE06 single point, with a search for lower electronic states, in the DFT code (240 atoms): 86 s on one H200.", "DD-PBE0 single point, with a search for lower electronic states, in the DFT code (240 atoms): 99 s on one H200."]}